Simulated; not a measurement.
{"formula": "ZnMnGeO4", "space_group": "Pnma", "property": "electric field gradients and quadrupole couplings", "method": {"name": "r²SCAN+U (U = 1.7 eV on Mn)", "program": "dft", "known_error": "In our tests on 74 crystals, none a known magnet or with a U, 83 quadrupole couplings lay typically 10% from the measured ones, but small ones can be far off, and in four salts with nearly degenerate d orbitals Fe's Mössbauer splittings were mostly 1.6 to 3 times too large."}, "notes": ["The gradients are for atoms at rest. Vzz is the tensor's principal value of largest size. A coupling is the size of eQVzz/h, for the isotope's tabulated quadrupole moment Q (Stone, IAEA, INDC(NDS)-0833, 2021). A site's number counts its element's sites in the structure's order.", "The gradients are those of the magnetic state, whose order, uneven filling of the orbitals or slight distortion can give a site a gradient or an asymmetry that the structure's symmetry forbids. Where it makes a site's atoms differ, the largest is given. An NQR line leaves out the hyperfine field of that order, which would split it.", "The remaining notes are on the crystal's structure and ground state.", "In our tests on oxides of divalent Mn or Ni, the gap in r²SCAN with a U was mostly too narrow, by up to 1.8 eV.", "r²SCAN+U can choose the wrong magnetic order, or give one to a crystal that really has none."], "caution": "Some of these results are doubtful; see the notes after them.", "values": {"sites": {"Zn": {"Vzz_1e21_V_per_m2": 2.24, "asymmetry": 0.73, "isotope": "67Zn", "quadrupole_coupling_size_MHz": 6.62, "highest_NQR_line_MHz": 1.83}, "Mn": {"Vzz_1e21_V_per_m2": 2.29, "asymmetry": 0.44, "Vzz_axis": "at 55° to its shortest bond (to O)", "isotope": "55Mn", "quadrupole_coupling_size_MHz": 18.2, "highest_NQR_line_MHz": 5.28}, "Ge": {"Vzz_1e21_V_per_m2": -4.75, "asymmetry": 0.89, "isotope": "73Ge", "quadrupole_coupling_size_MHz": 22.5, "highest_NQR_line_MHz": 3.5}, "O1": {"Vzz_1e21_V_per_m2": 6.12, "asymmetry": 0.23, "isotope": "17O", "quadrupole_coupling_size_MHz": 3.79, "highest_NQR_line_MHz": 1.12}, "O2": {"Vzz_1e21_V_per_m2": 9.19, "asymmetry": 0.03, "isotope": "17O", "quadrupole_coupling_size_MHz": 5.69, "highest_NQR_line_MHz": 1.71}, "O3": {"Vzz_1e21_V_per_m2": 7.27, "asymmetry": 0.18, "isotope": "17O", "quadrupole_coupling_size_MHz": 4.5, "highest_NQR_line_MHz": 1.34}}}, "structure": {"cell": {"a": 10.696, "b": 6.187, "c": 4.971}, "sites": [["Zn", "4a", 0, 0, 0], ["Mn", "4c", 0.2231, 0.25, 0.489], ["Ge", "4c", 0.4094, 0.25, 0.9307], ["O", "4c", 0.0577, 0.25, 0.7363], ["O", "4c", 0.4115, 0.25, 0.2805], ["O", "8d", 0.1596, 0.5255, 0.2686]], "relaxed_in": "r²SCAN+U (U = 1.7 eV on Mn)", "starting_structure": "a calculated one from the Materials Project"}, "ground_state": {"method": "r²SCAN+U", "program": "dft", "energy_above_hull_meV_per_atom": 23, "magnetic_order": "antiferromagnetic"}, "notes_on_the_results": {"notes": ["By Löwdin's projections, Mn's d orbitals hold 5.21 electrons, and dxy + dx²−y² − (dxz + dyz)/2 − dz² is +0.02, with z along the axis of Vzz. These counts move charge from anions to cations, so they compare only between sites with like neighbours, and to about 0.03 electron. A positive imbalance makes Vzz more positive, but uneven p orbitals, which aren't counted, often outweigh it.", "Where the asymmetry is near 1, Vzz's sign and axis say little."]}, "run_times": {"this_property": ["r²SCAN+U single point with electric field gradients (28 atoms, 120 k-points, spin-polarised): 49 s on 16 vCPUs (AMD EPYC).", "r²SCAN+U single point (28 atoms, 120 k-points, spin-polarised): 92 s on 16 vCPUs (AMD EPYC).", "Together these used 38 vCPU-minutes."]}}